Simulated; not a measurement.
{"formula": "Ca5Ge2P6", "space_group": "Pbam", "property": "Bader charges", "method": {"name": "r²SCAN, with Bader's analysis of the density", "program": "our DFT code", "known_error": "In our tests on over 100 crystals, our DFT code's and VASP's mean charges of an element differed by 0.01 e in the median, and by about 0.3 e at most, in perchlorates, where our DFT code's match a calculation with all the electrons."}, "notes": ["Sites are numbered by element in the order of the structure's list, and are given only where an element's atoms differ by 0.05 e or more.", "A Bader charge is not an oxidation state: in a salt it's usually smaller, and in an alloy it also counts how the atoms share the space.", "Our own script averages the atoms' charges, and gives any maximum of the density on a bond between two like atoms of a non-metal or metalloid to those atoms."], "caution": "The crystal's structure or ground state is in some doubt; see the notes after the results.", "structure": {"cell": {"a": 10.996, "b": 13.564, "c": 3.9}, "sites": [["Ca", "2a", 0, 0, 0], ["Ca", "4g", 0.071, 0.2481, 0], ["Ca", "4g", 0.161, 0.5073, 0], ["Ge", "4h", 0.1784, 0.7175, 0.5], ["P", "4g", 0.1821, 0.8263, 0], ["P", "4h", 0.0123, 0.6134, 0.5], ["P", "4h", 0.1587, 0.101, 0.5]], "relaxed_in": "r²SCAN", "starting_structure": "a calculated one from the Alexandria database"}, "values": {"mean_charges_e": {"Ca": 1.44, "Ge": 0.56, "P": -1.39}, "charges_of_unlike_sites_e": {"P1": -1.16, "P2": -1.42, "P3": -1.58}, "mean_basin_volumes_Å3": {"Ca": 13.8, "Ge": 17.1, "P": 31.3}}, "ground_state": {"method": "r²SCAN", "program": "our DFT code", "energy_above_hull_meV_per_atom": 49, "magnetic_order": "none"}, "notes_on_the_results": {"notes": ["The remaining notes are on the crystal's structure and ground state.", "In r²SCAN, a gap as narrow as this crystal's is often half the real one, or less."]}, "run_times": {"this_property": ["Our DFT code, r²SCAN single point with Bader charges (26 atoms, 84 k-points): 19 s on 16 vCPUs (AMD EPYC)."]}}